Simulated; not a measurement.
{"formula": "Zn5Ga7", "space_group": "C2/m", "property": "optical response and colour of a metal", "method": {"name": "r²SCAN", "program": "our DFT code", "known_error": "In our tests on 21 metals, its reflectance near 633 nm missed the measured one by 4 percentage points in the median, but by 19 to 28 in copper, TiN and AuAl₂, and in an earlier test by 38 in VN."}, "notes": ["The spectrum is that of independent particles, without local fields or spin–orbit coupling. The free electrons' damping isn't calculated, but taken as 0.1 eV. The transitions between bands are smeared by 0.1 eV, and their lifetimes, which would smooth peaks and dips, are left out.", "A reflectance is a flat surface's at normal incidence, and the colour is that of its mirror reflection in daylight. They and ε are means over polarisations. The film is free-standing and has that mean ε, and the sunlight is AM1.5G. The sphere is far smaller than the wavelength, and a value for a range is a mean over photon energy.", "The lowest plasmon is taken as the first energy at which ε₁ rises through zero with an ε₂ under 2, or under 5 if that zero is sharp. The strongest peak of energy loss can lie far higher. Over 8 eV ε₁ often grazes zero, so the plasmon can be many eV wide, and another zero could have counted. Its energy hasn't been tested against measurement."], "structure": {"cell": {"a": 12.101, "b": 4.02, "c": 9.041, "beta": 117.86}, "sites": [["Zn", "2a", 0, 0, 0], ["Zn", "4i", 0.1712, 0, 0.4987], ["Zn", "4i", 0.2568, 0, 0.2534], ["Ga", "2d", 0, 0.5, 0.5], ["Ga", "4i", 0.0722, 0, 0.7416], ["Ga", "4i", 0.3375, 0, 0.0077], ["Ga", "4i", 0.4017, 0, 0.7501]], "relaxed_in": "r²SCAN", "starting_structure": "a calculated one from the Alexandria database"}, "values": {"unscreened_plasma_energy_of_free_electrons_eV": 9.16, "least_unscreened_plasma_energy_over_polarisations_eV": 8.02, "polarisation_of_plasmon_and_onset": "in the direction in which the crystal conducts best", "lowest_plasmon_eV": 13.51, "interband_onset_eV": null, "reflectance_percent": {"450 nm": 91, "550 nm": 90, "633 nm": 90, "650 nm": 90}, "permittivity_at_633_nm": {"ε1": -53, "ε2": 24}, "interband_ε2": {"0.5 eV": 353, "0.75 eV": 136, "1 eV": 69, "1.25 eV": 47, "1.5 eV": 41, "2 eV": 22, "3 eV": 6.4, "5 eV": 1.1}, "plasmonic_quality_−ε1/ε2_at_633_nm": 2.2, "colour_CIELAB": {"L*": 96, "a*": 0, "b*": 0, "C*": 0}, "sunlight_absorbed_by_an_opaque_piece_percent": 9, "daylight_through_a_10_nm_film_percent": 8, "width_of_hyperbolic_range_eV": 0.0, "absorption_of_a_small_sphere_in_water_um2_per_um3": {"400 to 700 nm": 2.7, "700 to 1350 nm": 0.76}, "mean_interband_ε2_from_800_to_2500_nm": 104}, "ground_state": {"method": "r²SCAN", "program": "our DFT code", "energy_above_hull_meV_per_atom": 109, "magnetic_order": "none"}, "repeats": [{"of": "a metal's optical spectrum", "report": ["Where the record gives no value, any figure that this repeat has for it isn't a value either.", "Optical spectrum by independent particles, in VASP with r²SCAN, on the structure that r²SCAN relaxed in our DFT code, without local fields or spin–orbit coupling. It takes from our DFT code what the highest bands add to ε₁. The free electrons' damping isn't calculated, but taken as 0.1 eV. VASP smears the transitions by 0.25 eV, against 0.1 in our DFT code, so more of the lowest ones' absorption can show at 0.5 eV. VASP's usual k-meshes left some of the spectrum's values unsettled, so they are all from a denser run.", "The free electrons' plasma energy is 9.16 eV (9.8 at 8° from c, 9.6 along b and 8.0 nearly perpendicular to the bc plane). The plasmon is given for light polarised in the direction in which the crystal conducts best. With the other transitions, the lowest plasmon lies at 13.67 eV, where that polarisation's ε₁ rises through zero and ε₂, with the free electrons' part, is 0.31.", "The transitions between bands give a mean ε₂ of 364 at 0.5 eV, 80 at 1 eV, 22 at 2 eV, 6.1 at 3 eV and 1.0 at 5 eV. For light polarised in the direction in which the crystal conducts best, their ε₂ is already over 1 at 0.3 eV, the lowest energy that is looked at, so no onset is given. A clear window, in which it stays under 1 just above the plasmon, is looked for only where the plasmon lies under 5 eV.", "At 633 nm (1.96 eV) the mean ε is −52 + 24i, so that −ε₁/ε₂ is 2.2, and a flat surface reflects 90%, as a mean over polarisations.", "It reflects 91% at 450 nm, 89% at 550 nm and 90% at 650 nm. In daylight that is a lightness L* of 96, with a* = 1 (red is positive and green negative) and b* = −1 (yellow is positive and blue negative), for a chroma of 1.", "An opaque piece absorbs 9% of sunlight (AM1.5G), and a free film 10 nm thick, with its ε averaged over directions, would pass 8% of daylight.", "A sphere of it in water, far smaller than the wavelength, has a cross-section for absorption, in μm² for each μm³, of 2.7 from 400 to 700 nm and 0.71 from 700 to 1350 nm, as means over photon energy. It has no strong, clear peak between 0.5 and 5 eV, but rises to 22 by 5 eV. The sphere's plasmon needs ε₁ near −3.5 and a small ε₂.", "From 800 to 2500 nm the transitions between bands give a mean ε₂ of 117. Within that range their ε₂ is 364 at 0.5 eV, 163 at 0.75 eV, 80 at 1 eV, 52 at 1.25 eV and 39 at 1.5 eV.", "Between 0.3 and 8 eV, ε₁ has opposite signs for two polarisations over no range that is 0.05 eV wide, so it isn't hyperbolic.", "These values are from the mean of the spectra on several k-meshes, whose plasma energies are 9.1, 9.1 and 9.2 eV."]}], "notes_on_the_results": {"notes": ["The free electrons' plasma energy is 9.16 eV (9.8 along b, 9.6 at 11° from c and 8.0 at 39° from a). The plasmon is given for light polarised in the direction in which the crystal conducts best. With the transitions between bands, the lowest plasmon lies at 13.51 eV, where that polarisation's ε₁ rises through zero and ε₂, with the free electrons' part, is 0.31.", "For light polarised in the direction in which the crystal conducts best, the ε₂ of the transitions between bands is already over 1 at 0.3 eV, the lowest energy that is looked at, so no onset is given. A clear window, in which it stays under 1 just above the plasmon, is looked for only where the plasmon lies under 5 eV.", "The absorption of a small sphere of it in water has no strong, clear peak between 0.5 and 5 eV, but rises to 26 μm² per μm³ by 5 eV. The sphere's plasmon needs ε₁ near −3.5 and a small ε₂."]}, "run_times": {"this_property": ["Our DFT code, r²SCAN single point with independent-particle optics (12 atoms, 300 k-points, 137 bands, k·p interpolation between the k-points): 71 s on 16 vCPUs (AMD EPYC)."]}}